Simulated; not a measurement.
{"material": "amorphous SiO₂/largely crystalline HfO₂ with an oxide layer of 50% Lu and 50% Mo", "family": "dipole layers between amorphous silica and largely crystalline hafnia", "design": {"dopant": "Lu", "codopant": "Mo", "share": 50}, "added_cations_1e14_per_cm2": {"Lu": 3.63, "Mo": 3.63}, "method": "Learned potentials made this structure. NEP89 quenched the two films, and PET-MAD relaxed them, and then, with every mass set to 25 u, melted the middle of the stack at 5000 K, held it at 3200 K for 4.5 ps, cooled it to 1400 K in 9 ps and then to 100 K, and relaxed it. r²SCAN at 500 eV (PAW, Γ point, dipole correction) then relaxed it for up to 12 steps, towards 0.12 eV/Å. Atoms tagged 0 stayed where the potentials put them, and those tagged 2 moved as one body. The undoped stacks' and crystalline oxides' values were calculated beforehand in the DFT code, with the same PAW files. A threshold shift is the vacuum step of a blank, which is the same stack with a layer of HfO₂, less this stack's.", "check_against_measurements": "This method missed its check: for six elements, differences between mean shifts were 0.32 V off, where 0.25 was allowed and predicting no change gives 0.44. That supports a large change's direction, and not its size. The other quantities are unchecked. No measured shift was compared for Lu. No measured shift was compared for Mo.", "limits": "There is no silicon channel, gate metal or fixed charge, and the layer was put at the interface by hand. The potentials have no explicit long-range electrostatics. PET-MAD's energies favour large dipoles more than r²SCAN's do, so it probably exaggerates differences between layers. The slab's free faces can set its gap. The melt's height is fixed by an assumed volume for each oxide, which the added thickness mostly repeats.", "note": "This is one small glass. Its step scatters from glass to glass by 0.6 to 1.2 V, depending on the layer, so only the mean of many is a prediction. A state's shares are as the DFT code divides it among the atoms, and another division would give other shares.", "zero_of_the_shifts": "The blank only adds HfO₂ to HfO₂, which should shift nothing, yet its vacuum step lies 0.26 ± 0.05 V from that of the stack with no layer, for an unknown cause. So the zero of these shifts is unsure by about that much, and those from the blank were mostly more negative than the measured ones. This layer's mean shift is negative from the blank and positive from the stack with no layer, so the calculation doesn't show which way it moves a threshold.", "threshold_shift_of_all_cells_V": {"mean": -0.122, "standard_error": 0.081, "cells": 127, "mean_from_the_stack_with_no_layer": 0.147}, "r2SCAN": {"vacuum_step_hafnia_less_silica_eV": -1.26, "slab_gap_eV": 1.813, "highest_filled_state_shares": {"Si": 0.04, "O": 0.92, "Hf": 0.0, "Mo": 0.0, "Lu": 0.03}, "lowest_empty_state_shares": {"Si": 0.0, "O": 0.35, "Hf": 0.04, "Mo": 0.6, "Lu": 0.01}, "threshold_shift_V": -0.356, "largest_force_left_eV_per_angstrom": 0.085, "dopants": {"Lu": {"effective_coordination_number": 5.63, "oxygen_bond_angstrom": 2.21, "share_of_its_oxygens_on_Si": 0.29, "share_of_its_oxygens_on_Hf": 0.71}, "Mo": {"effective_coordination_number": 4.41, "oxygen_bond_angstrom": 1.832, "share_of_its_oxygens_on_Si": 0.15, "share_of_its_oxygens_on_Hf": 0.75}}, "Si_O_Si_bridges": 44, "oxygens_on_one_Si": 8, "O_O_bonds": 0}, "structure_from_the_learned_potentials": {"cell_angstrom": [10.5, 10.5, 30.0], "elements": "Si O Si O O O O O O Si O O O O Si Si O Si O Si O O O O Si O Si Si O O Si O O Si Si Si O O O Si O Si O O O Si Si Si Si O O O O O O O O O O O Si Si O O Si O O Si O O O O Hf O O O O O O O O O O O Hf Hf Hf O Hf O O O O O Hf Hf O O Hf O Hf O O O Hf O O O O Hf Hf O O Hf O O O O Hf Hf O O Hf Hf O O Hf O O Hf O O O Hf Hf O O O Hf O Hf O Hf O O O O O Mo Mo O O O Lu Lu O Lu O Mo O O O O O O O O Lu O Mo", "tags": "11101010110010101110000110000110000010011010110111100110111000100001110011112122211211121222111221212222121122212221211121121112211112211221222211111111111111111111111111", "positions_angstrom": [[5.205, 9.546, 11.636], [0.081, 0.55, 10.188], [0.491, 10.111, 11.466], [9.895, 1.526, 6.225], [5.929, 2.481, 12.285], [2.95, 8.216, 5.503], [4.383, 8.882, 12.863], [3.954, 6.67, 8.928], [7.935, 4.053, 12.382], [7.394, 5.53, 12.828], [7.539, 0.433, 5.456], [5.524, 9.154, 5.428], [1.471, 8.845, 11.109], [8.316, 4.594, 7.868], [8.101, 10.361, 11.607], [4.426, 3.384, 8.751], [3.314, 2.27, 12.614], [7.27, 4.349, 9.084], [1.61, 2.479, 10.667], [0.412, 2.685, 6.768], [1.203, 8.597, 7.414], [1.874, 0.763, 8.392], [1.94, 2.366, 6.352], [7.665, 5.459, 10.133], [10.062, 6.568, 13.344], [10.326, 4.081, 6.203], [7.068, 9.426, 5.898], [8.041, 10.284, 8.498], [0.317, 2.795, 8.397], [6.433, 7.28, 8.691], [1.729, 2.146, 12.28], [9.375, 7.399, 7.448], [2.1, 6.208, 6.997], [9.219, 7.242, 5.831], [4.06, 9.236, 6.157], [2.875, 1.327, 7.202], [0.898, 3.121, 13.228], [3.12, 4.274, 8.422], [8.546, 5.795, 5.506], [7.38, 2.784, 11.611], [6.776, 9.589, 12.205], [1.636, 7.568, 6.224], [9.497, 9.628, 12.001], [5.764, 4.244, 8.397], [7.367, 2.962, 10.001], [4.546, 2.06, 11.607], [8.265, 1.59, 6.333], [4.985, 7.884, 8.804], [0.91, 7.338, 10.677], [4.382, 2.951, 10.29], [7.737, 9.993, 10.036], [0.289, 7.352, 5.298], [3.415, 0.221, 6.158], [0.633, 6.645, 12.102], [5.141, 8.591, 10.338], [9.588, 9.929, 8.162], [6.176, 6.386, 12.203], [4.638, 0.479, 11.225], [7.31, 1.041, 17.156], [7.849, 1.303, 7.912], [10.303, 8.498, 8.212], [2.657, 5.803, 8.472], [1.636, 6.266, 9.692], [7.112, 9.356, 7.53], [8.732, 4.411, 6.324], [4.313, 8.902, 7.709], [8.168, 8.371, 5.297], [0.96, 1.68, 9.408], [1.266, 0.584, 12.491], [10.157, 7.884, 9.742], [4.19, 2.051, 7.848], [7.878, 3.098, 5.832], [7.908, 4.946, 19.23], [6.079, 6.041, 19.122], [0.362, 4.47, 16.626], [4.104, 3.104, 17.801], [0.805, 4.38, 24.702], [4.34, 3.447, 20.512], [4.306, 4.38, 24.702], [0.806, 9.629, 24.703], [9.558, 1.97, 22.693], [4.298, 6.08, 20.943], [4.329, 8.623, 20.989], [7.806, 9.628, 24.702], [6.023, 2.337, 20.646], [4.482, 4.8, 18.995], [6.112, 7.48, 20.579], [4.308, 9.628, 24.703], [2.681, 7.3, 20.534], [6.057, 9.946, 22.883], [6.055, 1.973, 22.693], [9.558, 9.945, 22.882], [4.541, 0.938, 16.728], [3.769, 6.118, 13.898], [2.633, 1.825, 17.337], [2.556, 8.478, 24.274], [4.303, 7.188, 24.64], [8.658, 6.549, 12.484], [9.557, 3.229, 24.275], [7.828, 6.138, 20.961], [4.307, 5.813, 23.172], [7.809, 4.379, 24.703], [7.809, 7.187, 24.643], [4.308, 1.939, 24.65], [2.914, 7.155, 17.213], [2.556, 4.698, 22.884], [10.236, 5.189, 14.254], [9.415, 2.579, 15.21], [9.557, 4.693, 22.88], [6.057, 3.228, 24.276], [9.557, 8.478, 24.274], [7.266, 5.336, 14.414], [0.807, 7.187, 24.647], [4.308, 0.566, 23.177], [2.551, 7.224, 22.689], [1.688, 2.367, 15.665], [0.807, 1.938, 24.649], [2.759, 0.632, 19.063], [6.278, 5.382, 16.062], [7.68, 10.165, 19.359], [2.558, 1.976, 22.695], [6.368, 3.484, 18.654], [9.483, 2.375, 20.595], [2.557, 3.23, 24.278], [9.641, 6.11, 18.935], [0.675, 3.519, 20.872], [0.68, 4.72, 19.227], [6.058, 4.696, 22.885], [6.058, 7.221, 22.691], [4.373, 9.993, 19.543], [7.776, 8.722, 20.757], [0.684, 0.823, 20.828], [7.727, 0.887, 20.996], [7.808, 0.563, 23.176], [0.806, 5.815, 23.173], [2.611, 5.778, 18.949], [4.374, 0.849, 21.112], [7.807, 1.937, 24.645], [0.808, 0.566, 23.176], [1.002, 0.064, 17.545], [7.809, 5.812, 23.174], [9.56, 7.221, 22.691], [6.057, 8.478, 24.273], [2.558, 9.95, 22.886], [5.87, 0.982, 19.126], [0.934, 6.169, 20.932], [1.051, 7.13, 17.066], [1.088, 8.79, 20.16], [0.319, 3.47, 15.066], [4.447, 7.622, 14.242], [3.378, 8.269, 15.525], [3.28, 8.353, 18.718], [9.992, 7.613, 14.536], [9.63, 7.532, 20.524], [9.817, 6.356, 16.27], [9.452, 3.618, 18.973], [2.498, 2.228, 20.568], [9.461, 9.086, 18.844], [0.425, 10.245, 19.15], [6.057, 8.933, 18.984], [1.717, 3.04, 18.608], [9.426, 0.953, 19.099], [8.23, 1.418, 11.911], [4.426, 5.731, 16.994], [7.729, 3.47, 20.824], [5.898, 7.348, 15.208], [7.854, 5.597, 17.146], [7.282, 7.336, 10.597], [6.104, 3.316, 15.976], [5.896, 2.05, 17.221]]}, "structure_after_r2SCAN": {"cell_angstrom": [10.5, 10.5, 30.0], "elements": "Si O Si O O O O O O Si O O O O Si Si O Si O Si O O O O Si O Si Si O O Si O O Si Si Si O O O Si O Si O O O Si Si Si Si O O O O O O O O O O O Si Si O O Si O O Si O O O O Hf O O O O O O O O O O O Hf Hf Hf O Hf O O O O O Hf Hf O O Hf O Hf O O O Hf O O O O Hf Hf O O Hf O O O O Hf Hf O O Hf Hf O O Hf O O Hf O O O Hf Hf O O O Hf O Hf O Hf O O O O O Mo Mo O O O Lu Lu O Lu O Mo O O O O O O O O Lu O Mo", "tags": "11101010110010101110000110000110000010011010110111100110111000100001110011112122211211121222111221212222121122212221211121121112211112211221222211111111111111111111111111", "positions_angstrom": [[5.227, 9.516, 11.608], [0.063, 0.583, 10.186], [0.497, 10.146, 11.453], [9.895, 1.526, 6.225], [5.952, 2.497, 12.282], [2.95, 8.216, 5.503], [4.402, 8.708, 12.728], [3.954, 6.67, 8.928], [7.985, 4.053, 12.317], [7.498, 5.534, 12.803], [7.539, 0.433, 5.456], [5.524, 9.154, 5.428], [1.483, 8.905, 11.024], [8.316, 4.594, 7.868], [8.118, 10.352, 11.613], [4.426, 3.384, 8.751], [3.334, 2.268, 12.615], [7.264, 4.335, 9.075], [1.639, 2.482, 10.653], [0.412, 2.685, 6.768], [1.203, 8.597, 7.414], [1.874, 0.763, 8.392], [1.94, 2.366, 6.352], [7.621, 5.444, 10.142], [10.125, 6.638, 13.319], [10.326, 4.081, 6.203], [7.068, 9.426, 5.898], [8.041, 10.284, 8.498], [0.317, 2.795, 8.397], [6.442, 7.247, 8.627], [1.752, 2.166, 12.266], [9.375, 7.399, 7.448], [2.1, 6.208, 6.997], [9.219, 7.242, 5.831], [4.06, 9.236, 6.157], [2.875, 1.327, 7.202], [0.925, 3.168, 13.188], [3.12, 4.274, 8.422], [8.546, 5.795, 5.506], [7.397, 2.775, 11.588], [6.791, 9.583, 12.199], [1.636, 7.568, 6.224], [9.52, 9.628, 11.996], [5.764, 4.244, 8.397], [7.369, 2.943, 9.978], [4.568, 2.054, 11.612], [8.265, 1.59, 6.333], [5.001, 7.866, 8.771], [0.932, 7.382, 10.653], [4.401, 2.933, 10.286], [7.765, 9.979, 10.038], [0.289, 7.352, 5.298], [3.415, 0.221, 6.158], [0.72, 6.732, 12.107], [5.22, 8.619, 10.264], [9.588, 9.929, 8.162], [6.256, 6.459, 12.282], [4.66, 0.465, 11.252], [7.394, 1.022, 17.105], [7.849, 1.303, 7.912], [10.303, 8.498, 8.212], [2.657, 5.803, 8.472], [1.634, 6.29, 9.677], [7.112, 9.356, 7.53], [8.732, 4.411, 6.324], [4.313, 8.902, 7.709], [8.168, 8.371, 5.297], [0.967, 1.69, 9.405], [1.266, 0.611, 12.486], [10.138, 7.882, 9.742], [4.19, 2.051, 7.848], [7.878, 3.098, 5.832], [8.048, 5.06, 19.121], [6.216, 6.154, 19.007], [0.516, 4.594, 16.61], [4.252, 3.015, 17.85], [0.957, 4.536, 24.567], [4.51, 3.581, 20.455], [4.459, 4.536, 24.567], [0.958, 9.785, 24.567], [9.71, 2.126, 22.558], [4.444, 6.209, 20.811], [4.465, 8.752, 20.842], [7.959, 9.784, 24.566], [6.182, 2.46, 20.528], [4.641, 4.88, 18.907], [6.27, 7.621, 20.439], [4.46, 9.784, 24.567], [2.83, 7.4, 20.381], [6.209, 10.102, 22.747], [6.207, 2.128, 22.558], [9.71, 10.101, 22.746], [4.614, 0.887, 16.706], [3.992, 5.757, 13.672], [2.719, 1.833, 17.224], [2.708, 8.634, 24.138], [4.455, 7.344, 24.505], [8.752, 6.541, 12.417], [9.71, 3.385, 24.14], [7.983, 6.283, 20.831], [4.459, 5.969, 23.037], [7.961, 4.535, 24.568], [7.961, 7.343, 24.508], [4.46, 2.094, 24.514], [3.077, 7.164, 17.064], [2.708, 4.853, 22.749], [10.362, 5.273, 14.225], [9.57, 2.65, 15.255], [9.71, 4.849, 22.745], [6.209, 3.384, 24.141], [9.71, 8.633, 24.138], [7.461, 5.283, 14.38], [0.959, 7.343, 24.511], [4.46, 0.722, 23.042], [2.703, 7.38, 22.554], [1.868, 2.536, 15.574], [0.96, 2.094, 24.513], [2.775, 0.64, 19.003], [6.411, 5.309, 15.993], [7.861, 10.293, 19.2], [2.711, 2.132, 22.559], [6.505, 3.591, 18.51], [9.638, 2.503, 20.468], [2.709, 3.386, 24.142], [9.776, 6.235, 18.775], [0.842, 3.652, 20.708], [0.823, 4.809, 19.035], [6.21, 4.852, 22.749], [6.21, 7.377, 22.555], [4.509, 10.093, 19.395], [7.935, 8.858, 20.608], [0.822, 0.96, 20.717], [7.904, 1.023, 20.85], [7.96, 0.719, 23.04], [0.958, 5.971, 23.038], [2.766, 5.837, 18.819], [4.506, 0.973, 20.968], [7.959, 2.093, 24.509], [0.96, 0.722, 23.041], [1.104, 0.223, 17.367], [7.961, 5.968, 23.038], [9.712, 7.377, 22.556], [6.209, 8.634, 24.137], [2.71, 10.105, 22.75], [6.015, 1.084, 19.045], [1.087, 6.316, 20.791], [1.212, 7.232, 16.999], [1.264, 8.934, 20.015], [0.439, 3.578, 15.039], [4.606, 7.301, 13.972], [3.437, 7.929, 15.192], [3.478, 8.407, 18.532], [10.002, 7.699, 14.49], [9.795, 7.672, 20.369], [9.935, 6.476, 16.266], [9.582, 3.728, 18.849], [2.673, 2.349, 20.432], [9.652, 9.225, 18.71], [0.625, 10.403, 19.029], [6.214, 9.058, 18.856], [1.843, 3.104, 18.45], [9.623, 1.094, 18.951], [8.242, 1.411, 11.897], [4.563, 5.665, 16.904], [7.876, 3.605, 20.707], [5.979, 7.191, 15.082], [7.987, 5.619, 17.047], [7.336, 7.367, 10.527], [6.161, 3.251, 15.851], [5.968, 2.041, 17.147]]}, "run_times": ["melt and quench of 2 cells with the learned potential PET-MAD, 64 runs (170 atoms): 2,502 to 6,261 s each on 4 vCPUs (AMD EPYC, Intel Xeon).", "r²SCAN relaxation, 128 runs (170 atoms): 121 to 1,230 s each on 16 vCPUs (AMD EPYC, Intel Xeon).", "HSE06 single point, 4 runs (170 atoms): 420 to 879 s each on 16 vCPUs (AMD EPYC)."]}